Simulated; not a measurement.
{"property": "core-level binding energies and their shifts (XPS)", "surface": "bare Co(0001)", "species": "What this step leaves on the surface.", "step": "Dissociative adsorption, on bare Co(0001): InMe₃ dissociates at its bond to Me", "equation": "InMe₃ → InMe₂* + Me*", "notation": "A star marks what is bound to the surface. Me is methyl.", "molecules": ["InMe₃, trimethylindium (TMIn)"], "structure_from": "r²SCAN+rVV10 in our DFT code relaxed it, after a search with a learned potential. In that functional the step's energy is -2.60 eV, where a negative one is downhill. That doesn't show that the step occurs, and the product may have lower forms.", "series": ["Core levels after a step on several surfaces: InMe₃ dissociates at its bond to Me, changing the surface", "Core levels after a step on bare Co(0001): MMe₃ dissociates at its bond to Me, changing the central atom M"], "slab": "The slab was cut from the bulk crystal, with 4 atomic layers. The lowest 2 are held at the bulk's places. Here its cell has 64 Co, In, 3 C and 9 H in all, on 0.84 nm², which makes 1.19 of the added species per nm².", "definition": "A binding energy is the energy that takes one electron out of that atom's core shell, with the other electrons relaxed and the nuclei held, as in the main line of an X-ray photoelectron spectrum (XPS). It counts from the Fermi level. For a shift from a gas, the clean face's work function is added. A shift is this line less the other, so that a positive one is a higher binding energy. Its initial-state part is the change in the depth of the shell's Kohn–Sham level without a hole, and its final-state part is the rest, which is negative where the hole is better screened. Satellites, multiplets and vibrations are left out.", "method": "Plane-wave PAW DFT in VASP 6.6.1, in r²SCAN, RPBE and PBEsol, all on that one structure, with a cutoff of 450 eV, real-space projectors, Gaussian smearing of 0.15 eV, a shifted 3×3 mesh, and the Coulomb kernel cut off across the vacuum. The PAW files are Co, In_d, C and H. Each energy is the difference of two self-consistent total energies, with and without the hole (ΔSCF). The hole is spherical and has no spin, and the rest of the core is frozen. The runs are spin-polarised, with a free moment. The electron goes to the Fermi level. Our own classical correction, for a charge and its mirror image with the calculated dipole, takes out the repulsion of the hole's periodic images. Charges are Bader's, from critic2, and count the hole's own. They're only a rough guide to a shift, since a hole makes its atom's basin swell, and the border between two atoms of one element moves easily. So a species' gain of Bader electrons overstates what the hole draws from the slab, most of all where its atom is bonded to the surface. A bond here is a distance within about 0.4 Å of the sum of two covalent radii.", "scale": "The calculation gives only differences, so each functional is made to match one measured line of each element, which no shift depends on: In 3d5/2 at 443.9 eV from the Fermi level in indium (as given by the X-Ray Data Booklet); C 1s at 290.84 eV in CH4 gas (as given by Wang and Chong, 2025); Co 2p3/2 at 778.06 eV from the Fermi level in CoTe₂ (as given by Shelke et al., 2025).", "known_errors": "Our lab check was on faces of metals, clean and with atoms or small molecules. r²SCAN missed 19 measured shifts of the substrate's own top atoms by 0.07 eV on average, or 20% of their mean size (RPBE by 0.06 eV and PBEsol by 0.06 eV), and by 0.1 at most, and had the right sign in 15 of the 15 of 0.2 eV or more. It missed 34 binding energies by 0.20 eV on average, or 0.05% (RPBE by 0.26 eV and PBEsol by 0.27 eV), and by 0.7 at most. In a change of those from one species or surface to another it missed by 0.29 eV, or 23% of the changes' mean size. That met our own marks. It had no case like this one, with such a species on this sort of substrate, so these values' errors may be larger. The scale of In and Co is set in a metallic crystal, and carries over to other materials less well. On such scales r²SCAN's binding energies of gases were off from measurements by -0.1 to +0.1 eV for Sn, -1.2 to -0.3 eV for Ti, -1.1 to -0.3 eV for Cr, +0.3 to +0.4 eV for Fe and +0.2 to +0.9 eV for Co (at most 0.3%), and no other element was tested. A distance between such a line and another element's has that error too, and shifts between like compounds should be surer. On the molecules by which we chose the PAW files, r²SCAN's shifts differed on average from those of all-electron PySCF, whose whole core relaxes, by 0.04 eV for In (2%; 3 molecules; 0.08 eV in the final-state part alone), 0.05 eV for C (1%; 10 molecules; 0.03 eV in the final-state part alone) and 0.04 eV for Co (5%; 2 molecules; 0.17 eV in the final-state part alone). In tests on Al, Cu or Ru, a line moved by 0.02 eV on average and 0.07 at most with the holes twice as far apart, at the same coverage (6 holes, in PBEsol); by 0.01 eV on average and 0.02 at most with a finer k-mesh (6 holes, in PBEsol); by 0.04 eV on average and 0.14 at most with a cutoff of 600 eV and exact projectors (6 holes, in r²SCAN). At the top of a tall species the holes' distance moved one by 0.11 eV. No thicker slab of a metal was tested. No shift of a surface species from a free molecule was checked against measurements, and such a one also has the error of the face's vacuum level. The lines are for this coverage, and include the field of the species in the other cells. In three PBEsol tests outside metals, a quarter of the coverage moved a line by 0.14 to 0.37 eV, or 14 to 27% of the species' change to the vacuum level. A line also depends on its structure: bonds 0.02 Å shorter moved one molecule's Hf 4f by 0.22 eV.", "substrate": {"about": "Its own lines are of a hole in a supercell of 36 atoms of the bulk crystal, at the slab's calculated lattice. The scales' crystals have lattices of their own, so even a pure metal's line can differ a little from the one that sets its scale.", "binding_energy_eV": {"Co 2p3/2": {"r²SCAN": 778.42, "RPBE": 778.29, "PBEsol": 778.35}}, "clean_face's_work_function_eV": {"r²SCAN": 5.01, "RPBE": 4.78, "PBEsol": 5.1}, "work_function_with_the_species_in_r²SCAN_eV": 4.45}, "lines": [{"line": "In 3d5/2", "atom": "In1", "which_is": "In in C2H6In, bonded to 2 C, and to 2 Co of the surface", "atoms_like_it_with_itself": 1, "bond_lengths_ang": {"C": [2.18, 2.18], "surface Co": [2.64, 2.66]}, "height_over_the_clean_face's_outermost_heavy_atom_ang": 2.3, "binding_energy_eV": {"r²SCAN": 443.6, "RPBE": 443.61, "PBEsol": 443.6}, "shifts": [{"from": "free InMe3's In bonded to 3 C", "eV": {"r²SCAN": -1.88, "RPBE": -2.01, "PBEsol": -1.8}, "initial-state_part_in_r²SCAN_eV": 1.0, "final-state_part_in_r²SCAN_eV": -2.88}], "in_r²SCAN": {"bader_charge_without_and_with_the_hole_e": [0.87, 0.9], "species'_gain_of_bader_electrons_with_the_hole": 0.94, "correction_for_the_hole's_images_already_included_eV": -0.02}}, {"line": "C 1s", "atom": "C2", "which_is": "C in CH3, bonded to 3 H, and to 3 Co of the surface", "atoms_like_it_with_itself": 1, "bond_lengths_ang": {"H": [1.11, 1.11, 1.11], "surface Co": [2.16, 2.16, 2.17]}, "height_over_the_clean_face's_outermost_heavy_atom_ang": 1.7, "binding_energy_eV": {"r²SCAN": 283.74, "RPBE": 283.86, "PBEsol": 283.91}, "shifts": [{"from": "free InMe3's C bonded to 3 H and In", "eV": {"r²SCAN": -0.59, "RPBE": -0.69, "PBEsol": -0.46}, "initial-state_part_in_r²SCAN_eV": 2.17, "final-state_part_in_r²SCAN_eV": -2.76}], "in_r²SCAN": {"bader_charge_without_and_with_the_hole_e": [-0.49, -1.23], "species'_gain_of_bader_electrons_with_the_hole": 0.67, "correction_for_the_hole's_images_already_included_eV": -0.01}}, {"line": "C 1s", "atom": "C3", "which_is": "C in C2H6In, bonded to 3 H and In", "atoms_like_it_with_itself": 2, "bond_lengths_ang": {"H": [1.09, 1.09, 1.09], "In": [2.18]}, "height_over_the_clean_face's_outermost_heavy_atom_ang": 3.5, "binding_energy_eV": {"r²SCAN": 282.96, "RPBE": 283.04, "PBEsol": 283.04}, "shifts": [{"from": "free InMe3's C bonded to 3 H and In", "eV": {"r²SCAN": -1.38, "RPBE": -1.51, "PBEsol": -1.33}, "initial-state_part_in_r²SCAN_eV": 0.81, "final-state_part_in_r²SCAN_eV": -2.19}], "in_r²SCAN": {"bader_charge_without_and_with_the_hole_e": [-0.37, -1.22], "species'_gain_of_bader_electrons_with_the_hole": 0.64, "range_of_the_like_atoms'_initial-state_shifts_from_this_one_eV": [0.0, 0.07], "correction_for_the_hole's_images_already_included_eV": -0.12}}, {"line": "Co 2p3/2", "atom": "Co4", "which_is": "surface Co bonded to 9 Co, and to C of the species", "atoms_like_it_with_itself": 3, "bond_lengths_ang": {"Co": "2.43 to 2.49", "species C": [2.16]}, "height_over_the_clean_face's_outermost_heavy_atom_ang": 0.1, "doubt": "The atom has a moment, so its measured line is split by the hole's spin, and this is only about the mean of those parts.", "binding_energy_eV": {"r²SCAN": 778.36, "RPBE": 778.17, "PBEsol": 778.21}, "shifts": [{"from": "the substrate's own line", "eV": {"r²SCAN": -0.06, "RPBE": -0.13, "PBEsol": -0.14}, "initial-state_part_in_r²SCAN_eV": -0.11, "final-state_part_in_r²SCAN_eV": 0.05}], "in_r²SCAN": {"bader_charge_without_and_with_the_hole_e": [0.11, -0.01], "moment_without_and_with_the_hole_muB": [1.81, 0.49], "correction_for_the_hole's_images_already_included_eV": 0.0}}, {"line": "Co 2p3/2", "atom": "Co5", "which_is": "surface Co bonded to 9 Co, and to In of the species", "atoms_like_it_with_itself": 2, "bond_lengths_ang": {"Co": "2.39 to 2.49", "species In": [2.64]}, "height_over_the_clean_face's_outermost_heavy_atom_ang": 0.0, "doubt": "The atom has a moment, so its measured line is split by the hole's spin, and this is only about the mean of those parts.", "binding_energy_eV": {"r²SCAN": 778.36, "RPBE": 778.18, "PBEsol": 778.23}, "shifts": [{"from": "the substrate's own line", "eV": {"r²SCAN": -0.05, "RPBE": -0.11, "PBEsol": -0.13}, "initial-state_part_in_r²SCAN_eV": -0.12, "final-state_part_in_r²SCAN_eV": 0.07}], "in_r²SCAN": {"bader_charge_without_and_with_the_hole_e": [-0.1, -0.18], "moment_without_and_with_the_hole_muB": [1.76, 0.46], "correction_for_the_hole's_images_already_included_eV": 0.0}}], "agreement_of_the_functionals": {"shifts_whose_sign_they_agree_on": 3, "shifts_whose_sign_they_disagree_on": 0, "other_shifts_within_0.1_eV_of_zero_in_one_or_more": 2, "their_mean_span": "0.15 eV, or 19% of the shifts' mean size"}, "clean_face's_top_atoms'_binding_energies_in_r²SCAN_eV": ["Co bonded to 9 Co, 0.0 Å deep: 778.28", "Co bonded to 12 Co, 1.9 Å deep: 778.47"], "structure": {"about": "In Å, with z along the outward normal. The atoms with lines are numbered, and the rest of the species and the slab's nearest atoms follow.", "cell_ang": [[9.853, 0.0, 0.0], [-4.927, 8.533, 0.0], [0.0, 0.0, 21.0]], "atoms": ["In1 0.00 0.00 0.00", "C2 3.75 2.85 -0.66", "C3 -1.86 0.08 1.15", "Co4 3.74 4.29 -2.27", "Co5 -1.21 0.01 -2.35", "H 2.86 2.34 -0.23", "H 3.75 3.87 -0.22", "H 4.63 2.34 -0.23", "C 1.81 -0.01 1.22", "H 2.71 -0.18 0.63", "H 1.70 -0.80 1.97", "H 1.88 0.95 1.74", "H -1.64 -0.12 2.20", "H -2.28 1.08 1.04", "H -2.57 -0.65 0.76", "Co 4.98 2.14 -2.28", "Co 2.50 2.14 -2.28", "Co -2.43 0.72 -4.28", "Co -1.19 -1.42 -4.27", "Co 0.04 0.72 -4.27", "Co 2.51 4.98 -4.26", "Co 4.96 4.99 -4.25", "Co 3.73 2.86 -4.24", "Co 2.51 6.41 -2.35", "Co -3.65 0.01 -2.36", "Co -2.42 2.14 -2.35", "Co 0.04 -2.11 -2.33", "Co 0.04 2.13 -2.32", "Co 6.22 4.30 -2.35", "Co 1.24 4.28 -2.36", "Co 1.28 0.01 -2.34", "Co 3.73 -0.02 -2.37", "Co -3.66 -1.42 -4.27", "Co -1.19 2.85 -4.27", "Co 1.27 -1.42 -4.27", "Co 1.28 2.85 -4.25", "Co -3.66 2.85 -4.26", "Co 2.49 -2.12 -2.34"]}, "run_times": ["the ground state of a slab in VASP, in PBEsol and then RPBE and then r²SCAN (77 atoms): 5,698 s on 16 vCPUs (Intel Xeon).", "a core hole of a slab in VASP, in PBEsol and then RPBE and then r²SCAN, 5 runs (77 atoms): 5,442 to 7,770 s each on 16 vCPUs (AMD EPYC, Intel Xeon)."]}